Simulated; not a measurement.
{"formula": "HfV4W", "space_group": "F-43m", "property": "electric field gradients and quadrupole couplings", "method": {"name": "r²SCAN", "program": "dft", "known_error": "In our tests on 74 crystals, none a known magnet or with a U, 83 quadrupole couplings lay typically 10% from the measured ones, but small ones can be far off, and in four salts with nearly degenerate d orbitals Fe's Mössbauer splittings were mostly 1.6 to 3 times too large."}, "notes": ["The gradients are for atoms at rest. Vzz is the tensor's principal value of largest size. A coupling is the size of eQVzz/h, for the isotope's tabulated quadrupole moment Q (Stone, IAEA, INDC(NDS)-0833, 2021).", "Spin–orbit coupling is left out, which can move the gradients at and beside Hf and W. In our tests it moved some heavy elements' by next to nothing, and Bi's in Bi₂Se₃ by over half.", "The gradients are those of the magnetic state, whose order, uneven filling of the orbitals or slight distortion can give a site a gradient or an asymmetry that the structure's symmetry forbids. Where it makes a site's atoms differ, the largest is given. An NQR line leaves out the hyperfine field of that order, which would split it."], "caution": "The crystal's structure or ground state is in some doubt; see the notes after the results.", "values": {"sites": {"Hf": {"Vzz_1e21_V_per_m2": 0.0}, "V": {"Vzz_1e21_V_per_m2": 3.29, "asymmetry": 0.0, "Vzz_axis": "along ⟨111⟩", "isotope": "51V", "quadrupole_coupling_size_MHz": 4.14, "highest_NQR_line_MHz": 0.887}, "W": {"Vzz_1e21_V_per_m2": 0.0}}}, "structure": {"cell": {"a": 7.113}, "sites": [["Hf", "4a", 0, 0, 0], ["V", "16e", 0.6254, 0.6254, 0.6254], ["W", "4c", 0.25, 0.25, 0.25]], "relaxed_in": "r²SCAN", "starting_structure": "a calculated one from the Alexandria database"}, "ground_state": {"method": "r²SCAN", "program": "dft", "energy_above_hull_meV_per_atom": 26, "magnetic_order": "ferromagnetic", "kind_of_order_is_decided_in_this_method": false}, "notes_on_the_results": {"notes": ["Among the atoms of V, Vzz lies along 4 different directions.", "By Löwdin's projections, V's d orbitals hold 4.03 electrons, and dxy + dx²−y² − (dxz + dyz)/2 − dz² is −0.20, with z along the axis of Vzz. These counts move charge from anions to cations, so they compare only between sites with like neighbours, and to about 0.03 electron. A positive imbalance makes Vzz more positive, but uneven p orbitals, which aren't counted, often outweigh it.", "The remaining notes are on the crystal's structure and ground state.", "DFT often gives a metal weak moments that the real one lacks, so this one's may not be real."]}, "run_times": {"this_property": ["r²SCAN single point with electric field gradients, 2 runs (6 atoms, spin-polarised): 62 s (13×13×13 k-mesh) and 1.9 min (16×16×16 k-mesh) on 4 vCPUs (AMD EPYC).", "r²SCAN single point (6 atoms, 1,024 k-points, spin-polarised): 41 s on 4 vCPUs (AMD EPYC).", "Together these used 14 vCPU-minutes."]}}